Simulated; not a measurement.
{"formula": "C24H38Cu4I6N4O4", "space_group": "P-1", "property": "band gap under pressure", "method": {"name": "r²SCAN+rVV10, from cells of slightly less and more volume with the shape and atoms relaxed, at 0 K", "program": "dft", "known_error": "In our tests of r²SCAN on nine mostly stiff crystals without moments, the gap's dE/d ln V was on average 1.0 eV from the measured one and its dE/dP 7 meV per GPa, though a soft crystal's error per GPa can be many times that."}, "notes": ["Its molecules, chains or layers are only weakly bound to one another, so the modulus, and any slope per GPa, is rough.", "The slopes leave out spin–orbit coupling, which can change them.", "The remaining notes are on the crystal's structure and ground state.", "r²SCAN binds monovalent Cu in halides too weakly against divalent Cu and the metal, by 0.3 to 0.5 eV for each Cu atom in our tests against measurement. So it makes the real CuCl, CuBr and CuI unstable, and halides with less Cu too stable.", "r²SCAN+rVV10 puts Cu's and Ag's filled d levels too high, so such a compound's gap is typically 0.6 to 1.1 eV too narrow, and can close."], "structure": {"cell": {"a": 8.395, "b": 8.788, "c": 12.828, "alpha": 106.84, "beta": 91.91, "gamma": 96.63}, "sites": [["N", "2i", 0.053, 0.1937, 0.2414], ["N", "2i", 0.4223, 0.8301, 0.242], ["H", "2i", -0.0083, 1.0091, 0.703], ["H", "2i", 0.0183, 0.7787, 0.1313], ["H", "2i", 0.0179, 0.5454, 0.189], ["H", "2i", 0.0365, 0.4249, 0.3476], ["H", "2i", 0.047, 0.1478, 0.1575], ["H", "2i", 0.0946, 0.848, 0.6373], ["H", "2i", 0.1299, 0.6594, 0.7495], ["H", "2i", 0.1305, 0.4797, 0.9903], ["H", "2i", 0.1771, 0.2766, 0.8303], ["H", "2i", 0.2051, 0.4752, 0.2035], ["H", "2i", 0.2234, 0.2265, 0.3719], ["H", "2i", 0.266, 0.8983, 0.8152], ["H", "2i", 0.2628, 0.0796, 0.0665], ["H", "2i", 0.2753, 0.3697, 0.0284], ["H", "2i", 0.2848, 0.0604, 0.7583], ["H", "2i", 0.2921, 0.3063, 0.2668], ["H", "2i", 0.3493, 0.9956, 0.377], ["H", "2i", 0.382, 0.83, 0.9805], ["H", "2i", 0.482, 0.6765, 0.0977], ["Cu", "2i", 0.4066, 0.4687, 0.5729], ["Cu", "2i", 0.4763, 0.2875, 0.6715], ["C", "2i", 0.0007, 0.3568, 0.2629], ["C", "2i", 0.0589, 0.9166, 0.7163], ["C", "2i", 0.0756, 0.4379, 0.1839], ["C", "2i", 0.111, 0.2363, 0.892], ["C", "2i", 0.149, 0.3627, 0.0002], ["C", "2i", 0.2025, 0.9902, 0.7965], ["C", "2i", 0.224, 0.2038, 0.2839], ["C", "2i", 0.2942, 0.055, 0.2291], ["C", "2i", 0.3054, 0.0095, 0.1164], ["C", "2i", 0.3542, 0.9625, 0.2888], ["C", "2i", 0.372, 0.8714, 0.0679], ["C", "2i", 0.4286, 0.7852, 0.1328], ["O", "2i", 0.0468, 0.3247, 0.0782], ["O", "2i", 0.158, 0.0875, 0.898], ["I", "2i", 0.1831, 0.2172, 0.5762], ["I", "2i", 0.3266, 0.6763, 0.4859], ["I", "2i", 0.4335, 0.5751, 0.8034]], "relaxed_in": "r²SCAN+rVV10", "starting_structure": "a measured one from the Crystallography Open Database"}, "values": {"gap_slope_with_pressure_meV_per_GPa": 95.2, "gap_slope_with_log_volume_eV": -1.2, "least_direct_gap_slope_with_log_volume_eV": -1.2, "hydrostatic_bulk_modulus_GPa": 12.6}, "ground_state": {"method": "r²SCAN+rVV10", "program": "dft", "energy_above_hull_meV_per_atom": 188, "band_gap_eV": 1.6, "band_gap_with_spin_orbit_eV": 1.56, "magnetic_order": "none"}, "notes_on_the_results": {"notes": ["With 2% less and more volume (steps of 0.02 in ln V), and the shape and atoms relaxed, the pressure changes by +0.27 and −0.23 GPa, which is a bulk modulus of 12.6 GPa. Each 1% of volume changes a by 0.31%, b by 0.34% and c by 0.23%, and the angles too.", "The r²SCAN+rVV10 gap changes by +23 meV when squeezed and by −25 meV when stretched, so dE/d ln V is −1.20 eV and dE/dP is 95.2 meV per GPa.", "The gap stays direct, so the least direct gap has nearly the same slope."]}, "run_times": {"this_property": ["r²SCAN+rVV10 relaxation in a fixed cell, 11 runs (80 atoms, 60 k-points): from 57 s (4 steps) to 5.8 min (9 steps) on 16 vCPUs, summing to 39 min.", "r²SCAN+rVV10 single point with band energies, 3 runs (80 atoms, 12 k-points): from 35 s (bands at 48 k-points) to 43 s (bands at 30 k-points) on 16 vCPUs (Intel Xeon), summing to 1.9 min.", "Together these used 11 vCPU-hours."]}}